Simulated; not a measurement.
{"formula": "CsNa8B21O36", "space_group": "I-4", "property": "self-trapping of a carrier as a small polaron", "of": {"carrier": "electron"}, "method": {"name": "r²SCAN supercell at one k-point, searched from several distortions in PBEsol, with the carrier's self-interaction avoided by taking its energy from an orbital of the distorted, neutral cell and its forces from a run with a twentieth of it, and corrected for the cell's size", "program": "VASP 6.6.1, with our DFT code for the permittivities, and pydefect 0.10.1 for the correction", "known_error": "In 34 cases in oxides and halides, of which only three were free holes, it agreed with measurement on whether a carrier traps itself."}, "notes": ["The remaining notes are on the crystal's structure and ground state.", "The gap in r²SCAN is typically 20 to 30% too narrow, by our tests."], "caution": "Some of these results are doubtful; see the notes after them.", "values": {"trapping_energy_eV": null}, "structure": {"cell": {"a": 15.045, "c": 6.599}, "sites": [["Cs", "2a", 0, 0, 0], ["Na", "8g", 0.1025, 0.3925, 0.9528], ["Na", "8g", 0.1734, 0.2119, 0.262], ["B", "2c", 0, 0.5, 0.25], ["B", "8g", 0.0177, 0.7851, 0.4811], ["B", "8g", 0.0463, 0.7374, 0.8413], ["B", "8g", 0.0878, 0.6135, 0.0722], ["B", "8g", 0.1044, 0.2131, 0.7226], ["B", "8g", 0.1182, 0.7688, 0.1728], ["O", "8g", 0.0258, 0.4225, 0.3735], ["O", "8g", 0.0414, 0.8021, 0.2892], ["O", "8g", 0.0501, 0.2436, 0.8709], ["O", "8g", 0.0559, 0.6407, 0.8878], ["O", "8g", 0.0708, 0.1952, 0.5305], ["O", "8g", 0.0722, 0.7503, 0.626], ["O", "8g", 0.1034, 0.7909, 0.9629], ["O", "8g", 0.1286, 0.6708, 0.2031], ["O", "8g", 0.193, 0.2024, 0.7541]], "relaxed_in": "r²SCAN", "starting_structure": "a calculated one from the Open Quantum Materials Database"}, "ground_state": {"method": "r²SCAN", "program": "our DFT code", "energy_above_hull_meV_per_atom": 0, "magnetic_order": "none"}, "notes_on_the_results": {"notes": ["The supercell has 132 atoms, and its images lie 11.1 Å apart. In that cell, at one mean-value k-point, away from Γ, VASP relaxed three starting distortions with PBEsol, in which none bound the electron, and then the likeliest of them with r²SCAN. In r²SCAN, at that k-point, the undistorted cell's lowest empty orbital is 64% on O, 25% on Cs and 11% on Na, counting only what lies within spheres about the atoms, which would miss much of it if it is s-like. The electron's level is the energy of the lowest empty orbital of the distorted, neutral cell.", "The numbers below aren't settled, and the electron may not be trapped at all, since it is spread over many atoms, and bound only by the correction for the cell's size.", "The electron traps itself, and gains 0.26 eV over a free one at the conduction-band bottom. Its level lies 1.06 eV below that edge, and the distortion costs 0.80 eV of that. But here the electron lies on a row of Cs atoms, 5.94 to 7.25 Å apart, that runs right through the supercell and its images, though the correction for the cell's size takes it for a point charge. So its shape and its level's depth can't be trusted, and its gain is probably too large. In Ca₃SrO₄, the one oxide whose holes we tested for this, in PBEsol, larger cells lowered the gain by up to 0.1 eV.", "15% of its orbital is on one Cs, with 15% on another Cs, 5.9 Å away. The first Cs's 12 bonds to O, of 3.52 to 3.85 Å, change by between −0.14 and +0.23 Å. The Cs moves 0.36 Å relative to those neighbours. Of the atoms that hold it, two Cs close from 6.60 to 5.94 Å.", "These energies already include pydefect's correction for the cell's small size, mostly for the ions' polarisation beyond it. It lowers the electron's energy by 0.46 eV and deepens its level by 0.96 eV, but those parts depend on the supercell, and only the totals belong to the crystal. The correction uses a high-frequency permittivity of 2.3 to 2.4 by axis, and a static permittivity of 7.7 to 8.4 by axis.", "Starting from a distortion around Na didn't leave the electron there in PBEsol.", "Hopping barrier: not settled, since hops are searched for in PBEsol, which doesn't hold the electron in this state."]}, "run_times": {"this_property": ["Our DFT code, r²SCAN single point (66 atoms, 24 k-points): 8 s on 16 vCPUs (AMD EPYC).", "Our DFT code, r²SCAN DFPT Γ-point phonons, permittivity and Born charges with their ground state (66 atoms, 24 k-points): 1.9 h on 16 vCPUs (AMD EPYC).", "pydefect, finite-size charge corrections, 2 runs: 5 to 9 s each on 4 vCPUs (AMD EPYC)."]}}